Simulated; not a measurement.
{"formula": "Y2Ti3Ge4", "space_group": "P2_1/c", "property": "plasma frequency and Fermi velocity", "method": {"name": "r²SCAN", "program": "The DFT code and BoltzTraP2 26.3.1", "known_error": "In our tests on 28 metals, its plasma frequencies missed the measured ones by 13% in the median and were mostly too high, most of all in the magnets Fe and FeSn, at 1.7 and 2.6 times the measured."}, "notes": ["BoltzTraP2 interpolated the bands from 184 irreducible k-points. The sums over the Fermi surface are at 300 K, without spin–orbit coupling. The plasma frequency is Drude's, unscreened. All electrons are taken to have one mean free path λ, which isn't calculated. Correlations that make electrons heavier are left out.", "These are the figures of the magnetic order that is given, and can change much with that order.", "The remaining notes are on the crystal's structure and ground state.", "r²SCAN can give a metal moments that are too large, or that the real one lacks, and can choose the wrong order."], "structure": {"cell": {"a": 7.165, "b": 7.159, "c": 7.001, "beta": 109.76}, "sites": [["Y", "4e", 0.3096, 0.1727, 0.439], ["Ti", "2a", 0, 0, 0], ["Ti", "4e", 0.2452, 0.6706, 0.2529], ["Ge", "4e", 0.002, 0.1319, 0.6357], ["Ge", "4e", 0.4138, 0.5437, 0.6434]], "relaxed_in": "r²SCAN", "starting_structure": "a calculated one from the Alexandria database"}, "values": {"plasma_frequency_eV": 2.15, "rms_fermi_velocity_1e5_m_per_s": 2.43, "resistivity_times_mean_free_path_1e-16_ohm_m2": 27.8, "lowest_plasma_frequency_eV": 1.92, "highest_plasma_frequency_eV": 2.29, "resistivity_times_mean_free_path_along_best_axis_1e-16_ohm_m2": 24.8, "resistivity_times_mean_free_path_along_worst_axis_1e-16_ohm_m2": 33.9, "spin_polarisation_of_current_percent": 14}, "ground_state": {"method": "r²SCAN", "program": "dft", "energy_above_hull_meV_per_atom": 0, "magnetic_order": "ferromagnetic"}, "notes_on_the_results": {"notes": ["The plasma frequency is 2.29 eV at 11° from [10−1], 2.23 along b and 1.92 at 13° from [101], with a root mean square of 2.15.", "The resistivity times λ is 24.8 × 10⁻¹⁶ Ω m² at 19° from a, 26.2 along b and 33.9 at 19° from the normal to the ab plane, with a harmonic mean of 27.8.", "The mean plasma frequency is 1.62 eV for the majority spin and 1.41 eV for the minority spin, which add in squares. In these sums the two spins have 0.29 and 0.27 states per eV and atom, with root-mean-square velocities of 2.55 and 2.30 × 10⁵ m/s. With one relaxation time, the current's spin polarisation is 14%, in favour of the majority spin."]}, "run_times": {"this_property": ["r²SCAN single point with band energies, 3 runs (18 atoms, 280 k-points, spin-polarised): from 70 s (bands at 75 k-points) to 2.0 min (bands at 320 k-points) on 16 vCPUs (AMD EPYC), summing to 4.7 min.", "BoltzTraP2, band interpolation and Boltzmann transport, 2 runs (18 atoms): 3 s (17 bands, 75 irreducible k-points) and 3 s (18 bands, 184 irreducible k-points) on 4 vCPUs (Intel Xeon).", "Together these used 76 vCPU-minutes."]}}